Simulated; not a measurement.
{"formula": "La2IrPd3Sn4", "space_group": "P-4m2", "property": "orbital make-up of the electronic states", "method": {"name": "r²SCAN, with Löwdin's projections of the states", "program": "our DFT code", "known_error": "In our tests on 61 crystals, our DFT code and VASP agreed within 0.05 eV on a centre and 1 point on a share nine times in ten, but another choice of orbitals often changes a share by 10 to 60% of itself, and typically moves a centre by 0.1 eV, or by 0.3 for an early metal's d and 0.7 for a metal's p."}, "notes": ["Our DFT code projects the states on free atoms' orbitals, made orthogonal by Löwdin's method, and our own script averages over energy, so counts and shares are approximate.", "A shell's centre is the mean energy of the middle 80% of its filled states, over all its element's atoms, and its marks are the means around their 10% and 90% points. Its count includes its share of the bonds, so a formally empty shell has one too.", "Energies are from the Fermi level, and states are counted down to −12 eV, or −17 for La 5d, Sn 5s and Sn 5p. A shell may have gaps between its marks, so its centre is a mean and needn't be a level. Weight in a distant band can pull a mark far out, and the centre too.", "Densities of states are of both spins, and are converged to about 5%, except beside narrow peaks and in dips. Those at the Fermi level are averaged over about 0.1 eV, so beside a steep edge they take in its tail.", "The rest of the states lies in shells that aren't named, such as most elements' outer s, or in no orbital, as between the atoms. Most metals' empty p shells aren't projected on, so their neighbours' counts and shares take in part of that weight.", "The d shell of La is wide enough to take in part of the neighbours' states, so its weight in the filled states and at the Fermi level can be too high.", "The f shell of La is empty in the free atom, so its count is mixed in from other states, and its weight in the filled states and at the Fermi level depends much on the projection.", "These states are calculated without spin–orbit coupling, which would split Ir 5d and Sn 5p."], "values": {"filled_shells": {"La 5d": {"electrons_per_atom": 2.0, "centre_eV": -2.3, "lower_mark_eV": -6.8, "upper_mark_eV": -0.3}, "La 4f": {"electrons_per_atom": 0.2, "centre_eV": -1.75, "lower_mark_eV": -4.6, "upper_mark_eV": -0.2}, "Ir 5d": {"electrons_per_atom": 8.2, "centre_eV": -2.49, "lower_mark_eV": -4.3, "upper_mark_eV": -0.9}, "Pd 4d": {"electrons_per_atom": 9.3, "centre_eV": -3.5, "lower_mark_eV": -4.8, "upper_mark_eV": -2.1}, "Sn 5s": {"electrons_per_atom": 1.4, "centre_eV": -7.83, "lower_mark_eV": -9.5, "upper_mark_eV": -2.6}, "Sn 5p": {"electrons_per_atom": 2.7, "centre_eV": -3.09, "lower_mark_eV": -5.7, "upper_mark_eV": -0.6}}, "states_at_the_fermi_level_per_eV_per_atom": 0.54, "mean_states_per_eV_per_atom_in_ranges_from_the_fermi_level": {"−1.5 to 0 eV": 0.55, "−0.3 to 0 eV": 0.57, "0 to 0.3 eV": 0.57, "0 to 1.5 eV": 0.47}, "shares_at_the_fermi_level_percent": {"La 5d": 29, "Sn 5p": 29, "Ir 5d": 15, "Pd 4d": 14, "La 4f": 3, "Sn 5s": 3, "the rest": 6}, "states_at_the_fermi_level_per_eV_per_atom_of_its_element": {"La 5d": 0.79, "La 4f": 0.091, "Ir 5d": 0.8, "Pd 4d": 0.24, "Sn 5s": 0.045, "Sn 5p": 0.39}}, "structure": {"cell": {"a": 4.579, "c": 10.744}, "sites": [["La", "2g", 0, 0.5, 0.2428], ["Ir", "1a", 0, 0, 0], ["Pd", "1b", 0.5, 0.5, 0], ["Pd", "2g", 0, 0.5, 0.6314], ["Sn", "1c", 0.5, 0.5, 0.5], ["Sn", "1d", 0, 0, 0.5], ["Sn", "2g", 0, 0.5, 0.8747]], "relaxed_in": "r²SCAN", "starting_structure": "a calculated one from the Alexandria database"}, "ground_state": {"method": "r²SCAN", "program": "our DFT code", "energy_above_hull_meV_per_atom": 29, "magnetic_order": "none"}, "notes_on_the_results": {"notes": ["Within 1.5 eV of the Fermi level the density of states, per eV and atom and averaged over about 0.1 eV, is highest (0.61) at −0.55 eV. Within 1.5 eV of the Fermi level it is lowest (0.28) at +1.45 eV."]}, "run_times": {"this_property": ["Our DFT code, r²SCAN single point with density of states (10 atoms, 256 k-points, 1,176-point k-mesh for the density of states): 41 s on 16 vCPUs (AMD EPYC)."]}}